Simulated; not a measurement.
{"series": "H₂O splitting across the bonds of organosilicate glass (SiCOH) with one methyl group to each Si", "what_changes": "the bond", "about": "These values are gathered from the members' own records, and the series may have further members that aren't given here. A pair of members is compared in the methods that have both. The methods disagree on it if two put it in opposite orders, each by more than any stated margin, and it's otherwise too close to tell if one is within that margin. Signs are counted likewise. A percentage is null where the mean size is within the margin. Agreement between methods doesn't show that they're right.", "quantities": [{"quantity": "the lowest top over the free gas, in eV", "methods_and_checks": ["Plane-wave PAW DFT in VASP 6.6.1, at Γ, in periodic amorphous cells with no surface, which a learned potential quenched or annealed and DFT relaxed. The learned potential PET-MAD searched the bonds, and r²SCAN+rVV10 repeated a few. The other methods are single points at its structures. A molecule H–Y splits across a bond M–X, to give M–Y and X–H. It reacts, with no second one to help it, and energies have no zero-point term. A top is a path's highest saddle, and its barrier counts from the lowest minimum found before it, inside the film. A lowest value is among the few bonds that DFT repeated, and a typical one is a mean over about three near the potential's median. Energies over the free gas include the strain of making room in a cell of fixed volume, which a surface would spare, and which can outweigh the bonds' own energies in a dense film or for a large molecule. At a metal, Y usually ends among several cations, of which M is only one and needn't be the nearest, so a film's different bonds can give much the same products. In a silicate X may have no second Si, so that the reaction there cuts no bridge between two Si. These reactions missed our thin check against measurements: the lowest energies of reaction were about 1.1 eV (530%) too low, the measured ones lay between our lowest and typical ones, and one of three orders was wrong. In small molecules all four functionals put such tops about 0.2 eV (15%) under CCSD(T)'s, so their agreement doesn't bound the error. A typical value is also unsure by about 0.2 eV (11 to 27%), from the choice of bonds. In films with a metal, a harder search moved values by up to 0.4 eV (about half their size), and a large molecule's typical ones by far more."], "members": [{"member": "Si–CH₃", "r²SCAN+rVV10": 1.48, "r²SCAN": 1.64, "rev-vdW-DF2": 1.46, "PBE0-D3(BJ)": 1.61}, {"member": "Si–O", "r²SCAN+rVV10": 0.97, "r²SCAN": 1.19, "rev-vdW-DF2": 0.98, "PBE0-D3(BJ)": 1.12}], "agreement": {"margin": 0.1, "all methods": {"on_each_member's_sign": {"agree": 2, "disagree": 0}, "on_each_pair's_order": {"agree": 1, "disagree": 0}}, "r²SCAN against r²SCAN+rVV10": {"on_each_member's_sign": {"agree": 2, "disagree": 0}, "on_each_pair's_order": {"agree": 1, "disagree": 0}, "mean_difference": 0.19, "mean_absolute_difference_as_percent_of_the_mean_size": 15.5, "mean_absolute_difference_in_changes_between_members_as_percent_of_their_mean_size": 11.8}, "rev-vdW-DF2 against r²SCAN+rVV10": {"on_each_member's_sign": {"agree": 2, "disagree": 0}, "on_each_pair's_order": {"agree": 1, "disagree": 0}, "mean_difference": -0.005, "mean_absolute_difference_as_percent_of_the_mean_size": 1.2, "mean_absolute_difference_in_changes_between_members_as_percent_of_their_mean_size": 5.9}, "PBE0-D3(BJ) against r²SCAN+rVV10": {"on_each_member's_sign": {"agree": 2, "disagree": 0}, "on_each_pair's_order": {"agree": 1, "disagree": 0}, "mean_difference": 0.14, "mean_absolute_difference_as_percent_of_the_mean_size": 11.4, "mean_absolute_difference_in_changes_between_members_as_percent_of_their_mean_size": 3.9}}}, {"quantity": "the barrier at the bond with the lowest top, in eV", "methods_and_checks": ["Plane-wave PAW DFT in VASP 6.6.1, at Γ, in periodic amorphous cells with no surface, which a learned potential quenched or annealed and DFT relaxed. The learned potential PET-MAD searched the bonds, and r²SCAN+rVV10 repeated a few. The other methods are single points at its structures. A molecule H–Y splits across a bond M–X, to give M–Y and X–H. It reacts, with no second one to help it, and energies have no zero-point term. A top is a path's highest saddle, and its barrier counts from the lowest minimum found before it, inside the film. A lowest value is among the few bonds that DFT repeated, and a typical one is a mean over about three near the potential's median. Energies over the free gas include the strain of making room in a cell of fixed volume, which a surface would spare, and which can outweigh the bonds' own energies in a dense film or for a large molecule. At a metal, Y usually ends among several cations, of which M is only one and needn't be the nearest, so a film's different bonds can give much the same products. In a silicate X may have no second Si, so that the reaction there cuts no bridge between two Si. These reactions missed our thin check against measurements: the lowest energies of reaction were about 1.1 eV (530%) too low, the measured ones lay between our lowest and typical ones, and one of three orders was wrong. In small molecules all four functionals put such tops about 0.2 eV (15%) under CCSD(T)'s, so their agreement doesn't bound the error. A typical value is also unsure by about 0.2 eV (11 to 27%), from the choice of bonds. In films with a metal, a harder search moved values by up to 0.4 eV (about half their size), and a large molecule's typical ones by far more."], "members": [{"member": "Si–CH₃", "r²SCAN+rVV10": 1.92, "r²SCAN": 1.92, "rev-vdW-DF2": 1.83, "PBE0-D3(BJ)": 1.97}, {"member": "Si–O", "r²SCAN+rVV10": 1.27, "r²SCAN": 1.29, "rev-vdW-DF2": 1.09, "PBE0-D3(BJ)": 1.26}], "agreement": {"margin": 0.1, "all methods": {"on_each_member's_sign": {"agree": 2, "disagree": 0}, "on_each_pair's_order": {"agree": 1, "disagree": 0}}, "r²SCAN against r²SCAN+rVV10": {"on_each_member's_sign": {"agree": 2, "disagree": 0}, "on_each_pair's_order": {"agree": 1, "disagree": 0}, "mean_difference": 0.01, "mean_absolute_difference_as_percent_of_the_mean_size": 0.6, "mean_absolute_difference_in_changes_between_members_as_percent_of_their_mean_size": 3.1}, "rev-vdW-DF2 against r²SCAN+rVV10": {"on_each_member's_sign": {"agree": 2, "disagree": 0}, "on_each_pair's_order": {"agree": 1, "disagree": 0}, "mean_difference": -0.135, "mean_absolute_difference_as_percent_of_the_mean_size": 8.5, "mean_absolute_difference_in_changes_between_members_as_percent_of_their_mean_size": 13.8}, "PBE0-D3(BJ) against r²SCAN+rVV10": {"on_each_member's_sign": {"agree": 2, "disagree": 0}, "on_each_pair's_order": {"agree": 1, "disagree": 0}, "mean_difference": 0.02, "mean_absolute_difference_as_percent_of_the_mean_size": 1.9, "mean_absolute_difference_in_changes_between_members_as_percent_of_their_mean_size": 9.2}}}, {"quantity": "the lowest energy of reaction, in eV", "methods_and_checks": ["Plane-wave PAW DFT in VASP 6.6.1, at Γ, in periodic amorphous cells with no surface, which a learned potential quenched or annealed and DFT relaxed. The learned potential PET-MAD searched the bonds, and r²SCAN+rVV10 repeated a few. The other methods are single points at its structures. A molecule H–Y splits across a bond M–X, to give M–Y and X–H. It reacts, with no second one to help it, and energies have no zero-point term. A top is a path's highest saddle, and its barrier counts from the lowest minimum found before it, inside the film. A lowest value is among the few bonds that DFT repeated, and a typical one is a mean over about three near the potential's median. Energies over the free gas include the strain of making room in a cell of fixed volume, which a surface would spare, and which can outweigh the bonds' own energies in a dense film or for a large molecule. At a metal, Y usually ends among several cations, of which M is only one and needn't be the nearest, so a film's different bonds can give much the same products. In a silicate X may have no second Si, so that the reaction there cuts no bridge between two Si. These reactions missed our thin check against measurements: the lowest energies of reaction were about 1.1 eV (530%) too low, the measured ones lay between our lowest and typical ones, and one of three orders was wrong. In small molecules all four functionals put such tops about 0.2 eV (15%) under CCSD(T)'s, so their agreement doesn't bound the error. A typical value is also unsure by about 0.2 eV (11 to 27%), from the choice of bonds. In films with a metal, a harder search moved values by up to 0.4 eV (about half their size), and a large molecule's typical ones by far more."], "members": [{"member": "Si–CH₃", "r²SCAN+rVV10": -1.42, "r²SCAN": -1.49, "rev-vdW-DF2": -1.3, "PBE0-D3(BJ)": -1.28}, {"member": "Si–O", "r²SCAN+rVV10": -0.59, "r²SCAN": -0.46, "rev-vdW-DF2": -0.56, "PBE0-D3(BJ)": -0.53}], "agreement": {"margin": 0.1, "all methods": {"on_each_member's_sign": {"agree": 2, "disagree": 0}, "on_each_pair's_order": {"agree": 1, "disagree": 0}}, "r²SCAN against r²SCAN+rVV10": {"on_each_member's_sign": {"agree": 2, "disagree": 0}, "on_each_pair's_order": {"agree": 1, "disagree": 0}, "mean_difference": 0.03, "mean_absolute_difference_as_percent_of_the_mean_size": 10.0, "mean_absolute_difference_in_changes_between_members_as_percent_of_their_mean_size": 24.1}, "rev-vdW-DF2 against r²SCAN+rVV10": {"on_each_member's_sign": {"agree": 2, "disagree": 0}, "on_each_pair's_order": {"agree": 1, "disagree": 0}, "mean_difference": 0.075, "mean_absolute_difference_as_percent_of_the_mean_size": 7.5, "mean_absolute_difference_in_changes_between_members_as_percent_of_their_mean_size": 10.8}, "PBE0-D3(BJ) against r²SCAN+rVV10": {"on_each_member's_sign": {"agree": 2, "disagree": 0}, "on_each_pair's_order": {"agree": 1, "disagree": 0}, "mean_difference": 0.1, "mean_absolute_difference_as_percent_of_the_mean_size": 10.0, "mean_absolute_difference_in_changes_between_members_as_percent_of_their_mean_size": 9.6}}}, {"quantity": "a typical top over the free gas, in eV", "methods_and_checks": ["Plane-wave PAW DFT in VASP 6.6.1, at Γ, in periodic amorphous cells with no surface, which a learned potential quenched or annealed and DFT relaxed. The learned potential PET-MAD searched the bonds, and r²SCAN+rVV10 repeated a few. The other methods are single points at its structures. A molecule H–Y splits across a bond M–X, to give M–Y and X–H. It reacts, with no second one to help it, and energies have no zero-point term. A top is a path's highest saddle, and its barrier counts from the lowest minimum found before it, inside the film. A lowest value is among the few bonds that DFT repeated, and a typical one is a mean over about three near the potential's median. Energies over the free gas include the strain of making room in a cell of fixed volume, which a surface would spare, and which can outweigh the bonds' own energies in a dense film or for a large molecule. At a metal, Y usually ends among several cations, of which M is only one and needn't be the nearest, so a film's different bonds can give much the same products. In a silicate X may have no second Si, so that the reaction there cuts no bridge between two Si. These reactions missed our thin check against measurements: the lowest energies of reaction were about 1.1 eV (530%) too low, the measured ones lay between our lowest and typical ones, and one of three orders was wrong. In small molecules all four functionals put such tops about 0.2 eV (15%) under CCSD(T)'s, so their agreement doesn't bound the error. A typical value is also unsure by about 0.2 eV (11 to 27%), from the choice of bonds. In films with a metal, a harder search moved values by up to 0.4 eV (about half their size), and a large molecule's typical ones by far more."], "members": [{"member": "Si–CH₃", "note": "It's over 3 bonds.", "r²SCAN+rVV10": 1.78, "r²SCAN": 1.96, "rev-vdW-DF2": 1.79, "PBE0-D3(BJ)": 1.94}, {"member": "Si–O", "note": "It's over 3 bonds.", "r²SCAN+rVV10": 1.26, "r²SCAN": 1.44, "rev-vdW-DF2": 1.26, "PBE0-D3(BJ)": 1.38}], "agreement": {"margin": 0.1, "all methods": {"on_each_member's_sign": {"agree": 2, "disagree": 0}, "on_each_pair's_order": {"agree": 1, "disagree": 0}}, "r²SCAN against r²SCAN+rVV10": {"on_each_member's_sign": {"agree": 2, "disagree": 0}, "on_each_pair's_order": {"agree": 1, "disagree": 0}, "mean_difference": 0.18, "mean_absolute_difference_as_percent_of_the_mean_size": 11.8, "mean_absolute_difference_in_changes_between_members_as_percent_of_their_mean_size": 0.0}, "rev-vdW-DF2 against r²SCAN+rVV10": {"on_each_member's_sign": {"agree": 2, "disagree": 0}, "on_each_pair's_order": {"agree": 1, "disagree": 0}, "mean_difference": 0.005, "mean_absolute_difference_as_percent_of_the_mean_size": 0.3, "mean_absolute_difference_in_changes_between_members_as_percent_of_their_mean_size": 1.9}, "PBE0-D3(BJ) against r²SCAN+rVV10": {"on_each_member's_sign": {"agree": 2, "disagree": 0}, "on_each_pair's_order": {"agree": 1, "disagree": 0}, "mean_difference": 0.14, "mean_absolute_difference_as_percent_of_the_mean_size": 9.2, "mean_absolute_difference_in_changes_between_members_as_percent_of_their_mean_size": 7.7}}}, {"quantity": "a typical barrier, in eV", "methods_and_checks": ["Plane-wave PAW DFT in VASP 6.6.1, at Γ, in periodic amorphous cells with no surface, which a learned potential quenched or annealed and DFT relaxed. The learned potential PET-MAD searched the bonds, and r²SCAN+rVV10 repeated a few. The other methods are single points at its structures. A molecule H–Y splits across a bond M–X, to give M–Y and X–H. It reacts, with no second one to help it, and energies have no zero-point term. A top is a path's highest saddle, and its barrier counts from the lowest minimum found before it, inside the film. A lowest value is among the few bonds that DFT repeated, and a typical one is a mean over about three near the potential's median. Energies over the free gas include the strain of making room in a cell of fixed volume, which a surface would spare, and which can outweigh the bonds' own energies in a dense film or for a large molecule. At a metal, Y usually ends among several cations, of which M is only one and needn't be the nearest, so a film's different bonds can give much the same products. In a silicate X may have no second Si, so that the reaction there cuts no bridge between two Si. These reactions missed our thin check against measurements: the lowest energies of reaction were about 1.1 eV (530%) too low, the measured ones lay between our lowest and typical ones, and one of three orders was wrong. In small molecules all four functionals put such tops about 0.2 eV (15%) under CCSD(T)'s, so their agreement doesn't bound the error. A typical value is also unsure by about 0.2 eV (11 to 27%), from the choice of bonds. In films with a metal, a harder search moved values by up to 0.4 eV (about half their size), and a large molecule's typical ones by far more."], "members": [{"member": "Si–CH₃", "note": "It's over 3 bonds.", "r²SCAN+rVV10": 2.12, "r²SCAN": 2.12, "rev-vdW-DF2": 2.02, "PBE0-D3(BJ)": 2.2}, {"member": "Si–O", "note": "It's over 3 bonds.", "r²SCAN+rVV10": 1.61, "r²SCAN": 1.62, "rev-vdW-DF2": 1.48, "PBE0-D3(BJ)": 1.62}], "agreement": {"margin": 0.1, "all methods": {"on_each_member's_sign": {"agree": 2, "disagree": 0}, "on_each_pair's_order": {"agree": 1, "disagree": 0}}, "r²SCAN against r²SCAN+rVV10": {"on_each_member's_sign": {"agree": 2, "disagree": 0}, "on_each_pair's_order": {"agree": 1, "disagree": 0}, "mean_difference": 0.005, "mean_absolute_difference_as_percent_of_the_mean_size": 0.3, "mean_absolute_difference_in_changes_between_members_as_percent_of_their_mean_size": 2.0}, "rev-vdW-DF2 against r²SCAN+rVV10": {"on_each_member's_sign": {"agree": 2, "disagree": 0}, "on_each_pair's_order": {"agree": 1, "disagree": 0}, "mean_difference": -0.115, "mean_absolute_difference_as_percent_of_the_mean_size": 6.2, "mean_absolute_difference_in_changes_between_members_as_percent_of_their_mean_size": 5.9}, "PBE0-D3(BJ) against r²SCAN+rVV10": {"on_each_member's_sign": {"agree": 2, "disagree": 0}, "on_each_pair's_order": {"agree": 1, "disagree": 0}, "mean_difference": 0.045, "mean_absolute_difference_as_percent_of_the_mean_size": 2.4, "mean_absolute_difference_in_changes_between_members_as_percent_of_their_mean_size": 13.7}}}, {"quantity": "a typical energy of reaction, in eV", "methods_and_checks": ["Plane-wave PAW DFT in VASP 6.6.1, at Γ, in periodic amorphous cells with no surface, which a learned potential quenched or annealed and DFT relaxed. The learned potential PET-MAD searched the bonds, and r²SCAN+rVV10 repeated a few. The other methods are single points at its structures. A molecule H–Y splits across a bond M–X, to give M–Y and X–H. It reacts, with no second one to help it, and energies have no zero-point term. A top is a path's highest saddle, and its barrier counts from the lowest minimum found before it, inside the film. A lowest value is among the few bonds that DFT repeated, and a typical one is a mean over about three near the potential's median. Energies over the free gas include the strain of making room in a cell of fixed volume, which a surface would spare, and which can outweigh the bonds' own energies in a dense film or for a large molecule. At a metal, Y usually ends among several cations, of which M is only one and needn't be the nearest, so a film's different bonds can give much the same products. In a silicate X may have no second Si, so that the reaction there cuts no bridge between two Si. These reactions missed our thin check against measurements: the lowest energies of reaction were about 1.1 eV (530%) too low, the measured ones lay between our lowest and typical ones, and one of three orders was wrong. In small molecules all four functionals put such tops about 0.2 eV (15%) under CCSD(T)'s, so their agreement doesn't bound the error. A typical value is also unsure by about 0.2 eV (11 to 27%), from the choice of bonds. In films with a metal, a harder search moved values by up to 0.4 eV (about half their size), and a large molecule's typical ones by far more."], "members": [{"member": "Si–CH₃", "note": "It's over 3 bonds.", "r²SCAN+rVV10": -1.2, "r²SCAN": -1.28, "rev-vdW-DF2": -1.1, "PBE0-D3(BJ)": -1.09}, {"member": "Si–O", "note": "It's over 3 bonds.", "r²SCAN+rVV10": -0.05, "r²SCAN": 0.13, "rev-vdW-DF2": 0.07, "PBE0-D3(BJ)": 0.04}], "agreement": {"margin": 0.1, "all methods": {"on_each_member's_sign": {"agree": 1, "disagree": 0, "too_close_to_tell": 1}, "on_each_pair's_order": {"agree": 1, "disagree": 0}}, "r²SCAN against r²SCAN+rVV10": {"on_each_member's_sign": {"agree": 1, "disagree": 0, "too_close_to_tell": 1}, "on_each_pair's_order": {"agree": 1, "disagree": 0}, "mean_difference": 0.05, "mean_absolute_difference_as_percent_of_the_mean_size": 20.8, "mean_absolute_difference_in_changes_between_members_as_percent_of_their_mean_size": 22.6}, "rev-vdW-DF2 against r²SCAN+rVV10": {"on_each_member's_sign": {"agree": 1, "disagree": 0, "too_close_to_tell": 1}, "on_each_pair's_order": {"agree": 1, "disagree": 0}, "mean_difference": 0.11, "mean_absolute_difference_as_percent_of_the_mean_size": 17.6, "mean_absolute_difference_in_changes_between_members_as_percent_of_their_mean_size": 1.7}, "PBE0-D3(BJ) against r²SCAN+rVV10": {"on_each_member's_sign": {"agree": 1, "disagree": 0, "too_close_to_tell": 1}, "on_each_pair's_order": {"agree": 1, "disagree": 0}, "mean_difference": 0.1, "mean_absolute_difference_as_percent_of_the_mean_size": 16.0, "mean_absolute_difference_in_changes_between_members_as_percent_of_their_mean_size": 1.7}}}]}